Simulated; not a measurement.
{"formula": "BiMnO4", "space_group": "I4_1/amd", "property": "lattice thermal conductivity", "of": {"temperature_K": 300}, "method": {"name": "harmonic phonons by finite displacements in r²SCAN+U", "program": "Our DFT code for the forces and phonopy 4.13 for the interpolation, with our own scripts for the force constants and sums", "known_error": "In our tests of r²SCAN, 11 of 136 crystals with a measured structure had an imaginary mode, and in 7 crystals whose lowest mode was at 20i to 73i cm⁻¹, VASP's lay within 9 cm⁻¹ of it."}, "notes": ["The electrons are smeared by 0.15 eV, which weakens any anomaly that comes from the Fermi surface.", "r²SCAN can invent an imaginary mode in a magnetic metal: in our test it gave a stable ferromagnet (hcp Co) a large one, in two programs.", "The k-points can move a metal's low modes far: in our tests a denser mesh raised one by half in one metal, and made a large imaginary one real in another.", "The vibrations are calculated without spin–orbit coupling, which can shift them with such heavy atoms.", "The remaining notes are on the crystal's structure and ground state.", "r²SCAN+U can choose the wrong magnetic order, or give one to a crystal that really has none."], "caution": "Some of these results are doubtful; see the notes after them.", "values": {"conductivity_W_per_m_K": null}, "structure": {"origin_choice": 2, "cell": {"a": 7.245, "c": 6.39}, "sites": [["Bi", "4a", 0, 0.75, 0.125], ["Mn", "4b", 0, 0.25, 0.375], ["O", "16h", 0, 0.0726, 0.2011]], "relaxed_in": "r²SCAN+U (U = 1.7 eV on Mn)", "starting_structure": "a calculated one, made by putting other elements into a structure from the Materials Project or the Crystallography Open Database and relaxing it with the learned potential PET-OMat"}, "ground_state": {"method": "r²SCAN+U", "program": "our DFT code", "energy_above_hull_meV_per_atom": 174, "magnetic_order": "ferromagnetic", "kind_of_order_is_decided_in_this_method": false}, "notes_on_the_results": {"notes": ["No conductivity was calculated, since the Boltzmann equation needs every phonon to be real.", "There are imaginary modes at 1 of the 4 wavevectors that were calculated. The lowest calculated mode is 25i cm⁻¹ at Γ. It has 66% of its kinetic energy on O and 30% on Bi, and moves the atoms mostly along c. O moves furthest. So the crystal, as calculated, would distort at 0 K, unless zero-point motion prevents it. Heat can make such a structure stable, which harmonic phonons can't show.", "The remaining notes are on the crystal's structure and ground state.", "The magnetic order is undecided, since the lowest states are too close to rank with confidence.", "The gap depends on the order: in r²SCAN+U and on the same k-points, another state, with opposed spins and no net moment, has a gap of 0.41 eV.", "The crystal comes out as a metal with its U, which suits insulators: a U favours moments, and an order of charges or orbitals that would open a gap can be missed."]}, "run_times": {"this_property": ["Our DFT code, r²SCAN+U single point (12 atoms, 360 k-points, spin-polarised): 24 s on 4 vCPUs (AMD EPYC).", "Our DFT code, r²SCAN+U single point, 37 runs (spin-polarised): from 18 s to 1.8 min (both of those: 12 atoms, 864 k-points) on 16 vCPUs (AMD EPYC), summing to 44 min.", "phonopy, phonon spectrum and thermal properties from given force constants (12 atoms): 2 s on 4 vCPUs (AMD EPYC).", "phonopy, phonon density of states from given force constants (12 atoms): 2 s on 4 vCPUs (AMD EPYC).", "Together these used 12 vCPU-hours."]}}